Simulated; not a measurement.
{"formula": "AlN", "space_group": "P4_2/mnm", "property": "phonon spectrum", "method": {"name": "harmonic phonons by finite displacements in r²SCAN", "program": "The DFT code for the forces and phonopy 4.13 for the interpolation, with our own scripts for the force constants and sums", "known_error": "In our tests of r²SCAN on insulators without moments, the highest optical frequency at Γ, without any longitudinal shift, was typically 1.3% from the measured one (91 crystals) and the entropy at 298 K 1.2% (62), with nine in ten within about 6 and 4%, but one soft polar mode was 30% too low."}, "notes": ["The force constants are from frozen waves at 11 distinct wavevectors, on a superlattice that is at least 14 Å across.", "The LO–TO splitting is from Born charges and ε∞ found by perturbation theory with r²SCAN.", "The optical frequencies at Γ are without the shift of the longitudinal modes.", "The sums over the modes are given whether or not the crystal survives to each temperature, and leave out anharmonicity and thermal expansion.", "An instability between the calculated wavevectors could be missed, as could a weak one to a uniform strain.", "The Debye temperature is that of a Debye spectrum with the same mean frequency, and can lie far from the usual one, which rests on the sound waves.", "The dispersion's lines are in the reciprocal axes of the conventional cell, and run from Γ up to the wave that doubles the primitive cell. A point with * is interpolated, which is least sure for the lowest branches, and can make a real mode imaginary. At ζ = 0 the longitudinal modes have their shift for that direction.", "The remaining notes are on the crystal's structure and ground state.", "The gap in r²SCAN is typically 20 to 30% too narrow, by our tests."], "caution": "The crystal's structure or ground state is in some doubt; see the notes after the results.", "values": {"has_imaginary_modes": false, "highest_frequency_cm-1": 965, "optical_frequencies_at_gamma_cm-1": [154, 222, 222, 353, 413, 420, 481, 483, 483, 588, 603, 603, 637, 710, 710, 711, 711, 728, 737, 766, 834], "highest_longitudinal_frequency_at_gamma_cm-1": 965, "frequencies_at_zone_boundary_cm-1": {"X": [164, 164, 188, 188, 298, 298, 304, 304, 348, 348, 513, 513, 606, 606, 653, 653, 712, 712, 730, 730, 764, 764, 868, 868], "M": [218, 218, 236, 236, 256, 256, 302, 302, 366, 366, 502, 502, 560, 560, 683, 683, 709, 709, 732, 732, 777, 777, 882, 882], "R": [222, 222, 311, 311, 325, 325, 431, 431, 524, 524, 538, 538, 554, 554, 603, 603, 685, 685, 761, 761, 789, 789, 794, 794], "A": [245, 245, 250, 250, 298, 298, 366, 366, 544, 544, 590, 590, 596, 596, 612, 612, 708, 708, 743, 743, 756, 756, 802, 802], "Z": [303, 303, 309, 309, 348, 348, 462, 462, 482, 482, 517, 517, 547, 547, 575, 575, 690, 690, 740, 740, 791, 791, 824, 824]}, "dispersion_cm-1": {"(ζ, 0, 0)": {"ζ = 0": [0, 0, 0, 154, 223, 223, 353, 413, 420, 481, 483, 491, 588, 603, 637, 659, 710, 710, 711, 728, 737, 766, 834, 908], "ζ = 1/8*": [46, 52, 75, 165, 219, 230, 349, 394, 414, 468, 475, 521, 581, 599, 645, 656, 710, 710, 719, 728, 737, 768, 836, 906], "ζ = 1/4*": [90, 103, 152, 189, 207, 249, 338, 362, 396, 428, 481, 559, 561, 601, 650, 657, 711, 711, 728, 736, 736, 770, 842, 897], "ζ = 3/8*": [130, 151, 189, 202, 229, 273, 320, 342, 370, 372, 494, 535, 593, 606, 647, 660, 712, 712, 729, 733, 752, 770, 853, 884], "ζ = 1/2": [164, 164, 188, 188, 298, 298, 304, 304, 348, 348, 513, 513, 606, 606, 653, 653, 712, 712, 730, 730, 764, 764, 868, 868]}, "(ζ, ζ, 0)": {"ζ = 0": [0, 0, 0, 154, 223, 223, 353, 413, 420, 481, 483, 491, 588, 603, 637, 659, 710, 710, 711, 728, 737, 766, 834, 908], "ζ = 1/8*": [54, 65, 117, 175, 224, 227, 345, 376, 408, 452, 501, 512, 579, 591, 652, 667, 710, 711, 717, 728, 737, 768, 838, 905], "ζ = 1/4*": [117, 130, 221, 229, 229, 239, 309, 323, 375, 424, 504, 537, 553, 576, 671, 689, 710, 712, 729, 736, 738, 764, 854, 897], "ζ = 3/8*": [181, 191, 234, 246, 251, 272, 291, 322, 332, 390, 502, 521, 554, 564, 680, 692, 709, 710, 731, 733, 765, 769, 873, 887], "ζ = 1/2": [218, 218, 236, 236, 256, 256, 302, 302, 366, 366, 502, 502, 560, 560, 683, 683, 709, 709, 732, 732, 777, 777, 882, 882]}, "(0, 0, ζ)": {"ζ = 0": [0, 0, 0, 154, 223, 223, 353, 413, 420, 481, 483, 483, 588, 603, 603, 637, 710, 710, 711, 711, 728, 766, 834, 965], "ζ = 1/8*": [83, 83, 156, 179, 270, 270, 389, 417, 418, 471, 471, 484, 578, 601, 601, 630, 707, 707, 725, 725, 732, 767, 829, 956], "ζ = 1/4": [162, 162, 237, 289, 349, 349, 404, 427, 454, 454, 454, 495, 549, 593, 593, 611, 698, 698, 743, 743, 743, 770, 819, 927], "ζ = 3/8*": [238, 238, 301, 355, 355, 381, 391, 447, 488, 488, 492, 510, 515, 582, 584, 584, 690, 690, 744, 744, 770, 779, 808, 880], "ζ = 1/2": [303, 303, 309, 309, 348, 348, 462, 462, 482, 482, 517, 517, 547, 547, 575, 575, 690, 690, 740, 740, 791, 791, 824, 824]}}, "density_of_states": {"bin_width_cm-1": 50, "percent_of_modes": [0, 0, 1, 3, 7, 7, 9, 6, 5, 3, 9, 9, 5, 5, 13, 9, 4, 3, 1, 0]}, "mean_frequency_cm-1": 530, "mean_frequency_by_element_cm-1": {"Al": 437, "N": 623}, "debye_temperature_of_the_mean_frequency_K": 1017, "widest_gap_cm-1": 0, "zero_point_energy_meV_per_atom": 98.6, "vibrational_free_energy_meV_per_atom": {"50 K": 99, "100 K": 98, "200 K": 95, "298 K": 87, "600 K": 34, "1000 K": -88}, "vibrational_entropy_J_per_K_mol_atoms": {"50 K": 0.1, "100 K": 1.1, "200 K": 5.3, "298 K": 10.2, "600 K": 23.2, "1000 K": 34.8}, "isochoric_heat_capacity_J_per_K_mol_atoms": {"50 K": 0.5, "100 K": 3.0, "200 K": 9.7, "298 K": 14.9, "600 K": 21.5, "1000 K": 23.6}, "isochoric_specific_heat_at_298_K_J_per_g_K": 0.728, "mean_on_site_force_constant_N_per_m": {"Al": 358, "N": 351}, "rms_displacement_along_one_axis_at_298_K_Å": {"Al": 0.057, "N": 0.06}, "rms_displacement_along_one_axis_at_0_K_Å": {"Al": 0.042, "N": 0.048}, "rms_displacement_by_axis_at_298_K_Å": {"Al": {"c": 0.054, "perpendicular to c": 0.058}, "N": {"c": 0.058, "perpendicular to c": 0.061}}}, "measured": ["Measured on AlN (wurtzite, P63mc): Debye temperature 680 °C.", "Measured on AlN (hexagonal, P63mc): Debye temperature 950 K (from elastic constants, from polycrystalline elastic constants).", "Measured on AlN (hexagonal, P63mc): Debye temperature 903 K (from elastic constants, from single-crystal elastic constants).", "Measured on AlN (P63mc): heat capacity 30 J/(mol K) (298 K).", "Measured on AlN (wurtzite, P63mc): heat capacity 30.1 J/(mol K) (298 K).", "Measured on AlN (F-43m): highest zone-centre phonon 646 cm⁻¹ (film, infrared spectroscopic ellipsometry).", "Measured on AlN (hexagonal, P63mc): standard entropy 20.14 J/(mol K) (298 K).", "Measured on AlN (P63mc): standard entropy 20.2 J/(mol K) (298.15 K, evaluated compilation).", "Measured on AlN (P63mc): standard entropy 4.816 cal/(mol K) (298 K).", "Measured on AlN (wurtzite, P63mc): zone-centre LO phonon 112.8 meV, or 909.8 cm⁻¹.", "Measured on AlN (P63mc): zone-centre LO phonon 893 cm⁻¹ (single crystal, 298 K, A1, Raman spectroscopy)."], "structure": {"cell": {"a": 5.286, "c": 3.1}, "sites": [["Al", "4f", 0.1768, 0.1768, 0], ["N", "4g", 0.1848, 0.8152, 0]], "relaxed_in": "r²SCAN", "starting_structure": "a calculated one from the Open Quantum Materials Database"}, "ground_state": {"method": "r²SCAN", "program": "dft", "energy_above_hull_meV_per_atom": 33, "magnetic_order": "none"}, "notes_on_the_results": {"notes": ["The zone's boundary is listed only where a wave doubles the cell. The softest mode there has 68% of its kinetic energy on Al and 32% on N, and moves the atoms mostly along c.", "The spectrum has no gap wider than 6 cm⁻¹.", "The remaining notes are on the crystal's structure and ground state.", "The crystal lies 33 meV per atom above another structure of this formula, a measured one (COD 9008860) in space group P6_3mc."]}, "run_times": {"this_property": ["r²SCAN single point, 5 runs (8 atoms, 256 k-points): 6 to 11 s each on 4 vCPUs (AMD EPYC), summing to 49 s.", "r²SCAN single point, 34 runs: from 4 s (16 atoms, 128 k-points) to 29 s (64 atoms, 32 k-points) on 16 vCPUs (AMD EPYC), summing to 7.9 min.", "r²SCAN DFPT permittivity and Born charges with their ground state (8 atoms, 90 k-points, further k-points of its own for the field's response): 10 s on 4 vCPUs (AMD EPYC).", "phonopy, phonon spectrum and thermal properties from given force constants (8 atoms): 3 s on 4 vCPUs (Intel Xeon).", "phonopy, phonon density of states from given force constants (8 atoms): 2 s on 4 vCPUs (Intel Xeon).", "phonopy, phonon dispersion from given force constants (8 atoms): 2 s on 4 vCPUs (Intel Xeon).", "Together these used 2.2 vCPU-hours."]}}